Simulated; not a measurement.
{"formula": "PdAsSe", "space_group": "Pca2_1", "property": "band gap", "method": {"name": "HSE06, without phonons or spin–orbit coupling", "program": "dft", "known_error": "In our tests HSE06 closed several narrow gaps, of up to 0.3 eV, and an optical one of 0.75 eV. A zero can also be false where the real crystal has a lower symmetry."}, "notes": ["The calculation keeps the crystal's symmetry, so it could miss a gap that needs orbitals or charges to order, or atoms to pair."], "structure": {"cell": {"a": 6.137, "b": 6.164, "c": 6.128}, "sites": [["Pd", "4a", 0.0064, 0.2407, 0], ["As", "4a", 0.1157, 0.1303, 0.3813], ["Se", "4a", 0.1114, 0.6391, 0.1083]], "relaxed_in": "r²SCAN", "starting_structure": "a calculated one from the Alexandria database"}, "values": {"band_gap_eV": 0.0}, "ground_state": {"method": "r²SCAN", "program": "dft", "energy_above_hull_meV_per_atom": 0, "band_gap_eV": 0.0, "magnetic_order": "none"}, "run_times": {"this_property": ["HSE06 single point with band energies (12 atoms, 54 k-points, bands at 9 k-points): 70 s on 16 vCPUs (Intel Xeon).", "HSE06 single point (12 atoms, 54 k-points): 56 s on 16 vCPUs (Intel Xeon).", "Together these used 34 vCPU-minutes."]}}